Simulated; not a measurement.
{"material": "P4₁2₁2 SiO₂(101) on graphene", "what": "A dielectric film's permittivity, and the inverse capacitance of its ideal interface, calculated in r²SCAN+rVV10", "check_against_measurements": "The interface capacitance from this method failed its check against measurements, so it is only an ideal, abrupt interface's and shouldn't be taken for a real device's. On six measured capacitors it did worse than guessing, being about 60 m²/F too low for two of amorphous Al₂O₃, for which sapphire stood in, and from 7 too low to 9 too high for the others. The permittivities were far better than guessing, but also missed the bars that were set beforehand: the static one through a few crystals with soft modes, and the electronic one narrowly.", "cell": {"method": "Both lattices are from r²SCAN+rVV10 in VASP, and the channel is strained to fit the film. This is the pair's smallest fit, whose faces needn't be those that would grow. The learned potential PET-MAD, with D3's dispersion, relaxed 32 placings and chose the endings and how the two lie, on a thicker channel that was then cut to one layer. r²SCAN+rVV10 in our DFT code then relaxed the stack to 0.01 eV/Å, within any symmetry that it nearly had, and with the channel's furthest plane of atoms held where that potential left it. The DFT runs have no spin. It wasn't searched for unstable modes, and nothing tests whether the two would react.", "film": {"bulk_lattice_lengths_A": [4.954, 4.954, 6.855], "atoms": 72, "thickness_between_outer_atoms_A": 22.4, "plane_at_the_interface_before_relaxing": "1 O"}, "channel": {"bulk_lattice_lengths_A": [2.456, 2.456, 6.64], "atoms": 16, "thickness_between_outer_atoms_A": 0.0, "plane_at_the_interface_before_relaxing": "16 C", "strain_in_the_plane": "+0.9% and −0.6%"}, "shortest_distance_across": "2.66 Å, from the channel's C to the film's O"}, "warnings": ["The film meets the channel with a bare cut of its crystal, whose atoms lack neighbours. A real, passivated face may lie further off, and each Å of vacuum adds 11.3 m²/F."], "definitions": "The permittivity is along the film's normal. For a film of thickness t, 1/C per area is t/(ε ε₀) plus this one interface's inverse capacitance, and a capacitor's other interface adds its own. t counts from where the film would begin if all its atoms had the density of its middle, and each Å by which that plane is moved into the film adds 11.29/ε m²/F. A negative value only means that the film acts thinner than t. The added oxide thickness is the same quantity in Å of SiO₂. The channel's quantum capacitance is left out, and is a further term in series, which can be far larger. Here t counts from 1.80 Å above the channel's highest atom. Our DFT code's own output counts t from the input's dielectric_boundary, midway between the two sides, so it prints another value.", "with_relaxed_ions": {"method": "r²SCAN+rVV10, on 6×3 k-points with 0.026 eV of Fermi–Dirac smearing. A charged sheet over the film draws in 3×10¹² electrons per cm², and the values come from a straight line through the potential's change in the film. The ions relax in its field, at 0 K, with the film free along its normal and in shear but clamped in its plane. Constant forces cancel those that the first relaxation left.", "program": "Our DFT code (PAW, 500 eV)", "known_error": "The permittivity was a median of 4% from measurements at room temperature, on 39 crystals, but four of the five measured above 30 came out 18 to 110% too high. The inverse capacitance failed its check, and in trials on about 40 stacks a thicker film, a tighter relaxation or an electrode's finer k-mesh moved it by up to 0.8 m²/F, but for one that then fell into another structure.", "warnings": ["Some of these results are doubtful; see the notes after them."], "errors_from_the_lines_bend_and_any_leak_alone": {"permittivity": 0.07, "inverse_capacitance_m2_per_F": 0.6}, "static_permittivity": 4.03, "inverse_interface_capacitance_m2_per_F": -13.3, "added_oxide_thickness_A": -4.6, "notes_on_the_results": {"warnings": ["The gate stack's results may be inaccurate because the permittivity varies by 1.8% near the middle of the film. Use a thicker film of one material.", "Relaxing the ions changes the inverse capacitance by 15 m²/F. So large a step can come from a soft shift of the whole film, which depends on this cell's own bonding."]}}, "with_frozen_ions": {"method": "r²SCAN+rVV10, on 6×3 k-points with 0.026 eV of Fermi–Dirac smearing. A charged sheet over the film draws in 3×10¹² electrons per cm², and the values come from a straight line through the potential's change in the film. The ions are frozen.", "program": "Our DFT code (PAW, 500 eV)", "known_error": "The permittivity was 5% too high on average, against 36 measured crystals. This inverse capacitance wasn't compared with measurements. A k-mesh twice as fine moved it by up to 0.3 m²/F on ten electrodes. VASP repeated it within 0.5 on five of the six stacks that had a value in both codes.", "warnings": ["Some of these results are doubtful; see the notes after them."], "errors_from_the_lines_bend_and_any_leak_alone": {"permittivity": 0.03, "inverse_capacitance_m2_per_F": 0.8}, "electronic_permittivity": 2.26, "inverse_interface_capacitance_m2_per_F": 2.2, "added_oxide_thickness_A": 0.7, "notes_on_the_results": {"warnings": ["The gate stack's results may be inaccurate because the permittivity varies by 1.3% near the middle of the film. Use a thicker film of one material."]}}, "bulk_crystal": {"method": "The dielectric response of the film's bulk crystal in r²SCAN+rVV10, along the film's normal, at 0 K and in a fixed cell", "program": "our DFT code", "known_error": "Against measurements, the electronic value was 5% too high on average (41 crystals). The static one was a median of 5% off (43), but up to 60% too high where a mode is soft, and over three times too high in rutile.", "pressure_at_this_lattice_GPa": -0.6, "static_permittivity": 4.01, "electronic_permittivity": 2.25}, "structure": {"about": "As relaxed above. The first 72 atoms are the film's.", "cell_in_the_plane_A": [[4.954, 0.0], [0.0, 8.458]], "symbols": "O Si O O Si O O Si O O Si O O Si O O Si O O Si O O Si O O Si O O Si O O Si O O Si O O Si O O Si O O Si O O Si O O Si O O Si O O Si O O Si O O Si O O Si O O Si O O Si O C C C C C C C C C C C C C C C C", "positions_A": "4.48 1.58 31.02; 4.52 2.73 29.99; 4.15 4.33 30.41; 1.04 2.96 29.27; 1.53 7.53 30.07; 5.09 6.84 29.93; 2.64 6.55 30.62; 3.85 5.76 29.82; 3.53 2.44 28.66; 1.94 0.40 29.42; 2.04 1.89 28.64; 3.41 5.77 28.27; 1.58 1.46 27.16; 3.45 5.62 26.66; 2.90 7.01 26.04; -0.01 5.32 26.16; 0.91 1.42 25.71; 4.47 0.61 25.74; 1.98 0.66 24.75; 3.29 -0.24 25.04; 2.45 4.44 26.20; 0.59 2.90 25.17; 1.08 4.43 25.35; 3.81 7.60 23.64; 1.33 5.06 23.88; 4.28 -0.21 22.24; 4.25 1.40 22.40; 0.84 -0.64 21.94; 1.35 4.42 22.39; 4.81 3.97 22.01; 2.33 3.14 22.31; 3.78 2.77 21.70; 3.31 7.73 21.05; 1.90 5.50 21.33; 1.84 7.07 20.93; 3.67 2.55 20.11; 1.30 7.23 19.43; 4.21 2.71 18.61; 4.27 4.27 18.21; 0.72 2.03 18.49; 1.25 7.01 17.84; 4.71 6.67 17.35; 2.23 5.80 17.42; 3.77 5.38 17.15; 3.21 1.96 17.60; 1.68 -0.08 17.11; 1.70 1.53 17.29; 3.86 4.80 15.64; 1.21 2.19 15.90; 3.50 5.36 14.16; 3.00 6.88 14.29; -0.13 5.32 13.23; 0.70 1.57 14.50; 4.34 0.66 14.78; 1.87 0.71 13.80; 3.28 -0.07 13.80; 2.37 4.44 13.49; 0.31 2.77 13.50; 0.91 4.14 12.88; 3.93 -0.03 12.33; 1.01 3.93 11.29; 4.37 -0.56 10.88; 4.29 0.85 9.97; 0.90 7.30 10.91; 1.26 3.95 9.70; 4.90 3.27 8.99; 2.40 2.80 9.41; 3.82 2.16 9.29; 3.38 6.77 10.34; 1.55 5.40 9.14; 1.91 6.98 9.62; 1.89 -0.32 8.60; 1.13 6.35 6.02; 2.37 5.65 6.03; 4.85 4.24 6.04; 1.13 3.53 6.03; 3.61 6.35 6.02; 4.84 5.65 6.03; 2.37 4.24 6.03; 3.61 3.53 6.03; 1.13 2.12 6.03; 2.37 1.42 6.01; 4.85 0.01 6.01; 1.13 7.77 6.00; 3.61 2.12 6.02; 4.85 1.42 6.02; 2.37 0.01 6.00; 3.61 7.77 6.01"}, "run_times": ["structure search with the learned potential PET-MAD and D3 (136 atoms): 587 s on 16 vCPUs (AMD EPYC).", "r²SCAN+rVV10 relaxation of the stack in our DFT code (88 atoms): 562 s on 16 vCPUs (AMD EPYC).", "r²SCAN+rVV10 gating of the stack with frozen ions in our DFT code (88 atoms): 193 s on 16 vCPUs (AMD EPYC).", "r²SCAN+rVV10 gating of the stack with relaxed ions in our DFT code (88 atoms): 1,829 s on 16 vCPUs (AMD EPYC).", "r²SCAN+rVV10 dielectric response of the bulk crystal in our DFT code (12 atoms): 39 s on 16 vCPUs (AMD EPYC)."]}